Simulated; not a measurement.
{"formula": "LaScIr", "space_group": "P4/nmm", "property": "electric field gradients and quadrupole couplings", "method": {"name": "r²SCAN", "program": "dft", "known_error": "These runs use's own PAW data, which differ from the ground state's."}, "notes": ["The gradients are for atoms at rest. Vzz is the tensor's principal value of largest size. A coupling is the size of eQVzz/h, for the isotope's tabulated quadrupole moment Q (Stone, IAEA, INDC(NDS)-0833, 2021).", "Spin–orbit coupling is left out, which can move the gradients at and beside Ir. In our tests it moved some heavy elements' by next to nothing, and Bi's in Bi₂Se₃ by over half."], "caution": "Some of these results are doubtful; see the notes after them.", "values": {"sites": {"La": {"Vzz_1e21_V_per_m2": 12.7, "asymmetry": 0.0, "isotope": "139La", "quadrupole_coupling_size_MHz": 63.4, "highest_NQR_line_MHz": 13.6}, "Sc": {"Vzz_1e21_V_per_m2": 1.51, "asymmetry": 0.0, "isotope": "45Sc", "quadrupole_coupling_size_MHz": 8.02, "highest_NQR_line_MHz": 1.72}, "Ir": {"Vzz_1e21_V_per_m2": 34.3, "asymmetry": 0.0, "Vzz_axis": "along c (towards a neighbouring La)", "isotope": "191Ir", "quadrupole_coupling_size_MHz": 677, "highest_NQR_line_MHz": 338}}}, "structure": {"origin_choice": 2, "cell": {"a": 4.625, "c": 6.686}, "sites": [["La", "2c", 0.25, 0.25, 0.3733], ["Sc", "2a", 0.75, 0.25, 0], ["Ir", "2c", 0.25, 0.25, 0.7767]], "relaxed_in": "r²SCAN", "starting_structure": "a calculated one from the Alexandria database"}, "ground_state": {"method": "r²SCAN", "program": "dft", "energy_above_hull_meV_per_atom": 8, "magnetic_order": "none"}, "notes_on_the_results": {"notes": ["By Löwdin's projections in the DFT code, Ir's d orbitals hold 8.12 electrons, and dxy + dx²−y² − (dxz + dyz)/2 − dz² is +0.03, with z along the axis of Vzz. These counts move charge from anions to cations, so they compare only between sites with like neighbours, and to about 0.03 electron. A positive imbalance makes Vzz more positive, but uneven p orbitals, which aren't counted, often outweigh it.", "The gradient at Ir is less sure than the known error says.", "At La and Sc, a coarser mesh of k-points may change the gradient by up to a quarter, or by 0.04 × 10²¹ V/m² where it is small.", "The remaining notes are on the crystal's structure and ground state.", "Another structure of this formula, one built by analogy with a form of LaIrIn, in space group Pnma, lies 7 meV per atom below the crystal."]}, "run_times": {"this_property": ["r²SCAN single point with electric field gradients (6 atoms, 2,700 k-points): 86 s on 4 vCPUs (Intel Xeon).", "r²SCAN single point with electric field gradients on a coarser k-mesh as a check (6 atoms, 1,280 k-points): 29 s on 4 vCPUs (Intel Xeon).", "r²SCAN single point (6 atoms, 640 k-points): 20 s on 4 vCPUs (AMD EPYC).", "Together these used 9.0 vCPU-minutes."]}}